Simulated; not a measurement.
{"material": "Ta(110) on MgF₂(110) (rutile structure)", "family": "metal films on oxides and halides", "design": {"metal": "Ta(110)", "substrate": "MgF2(110)"}, "interface": "Ta(110) on MgF₂(110) (rutile structure)", "metal_structure": "bcc", "model": "A clean film on a clean face, at 0 K. It is strained to a common cell with at least six of its atoms to a layer, and never to a smaller one or a multiple of that, even where the two lattices match, so it usually meets the face at many different sites. The work of adhesion is the work to part them, or twice the metal's surface energy if that is less. The contact angle follows from it by the Young–Dupré equation.", "method": "r²SCAN+rVV10 with PAW at 450 eV, in the DFT code. The learned potential PET-MAD searched for the face's reconstruction and the film's placing, and DFT relaxed the lowest that it found, with the ceramic's lower half held and the film's outer layers rigid. There is no dipole correction. Each material's crystal and surface energy, and an insulator's band edges, were calculated once beforehand, and aren't among this design's timed runs.", "check_against_measurements": {"summary": "The work of adhesion was compared with published wetting, mostly read at second hand (Harding 1970, Ogino 1973, Li 1992, Gladkikh 2015, and others). Nearly all is of liquid drops, whose works were divided by 0.78, the median ratio of the liquids' measured tensions to the calculated surface energies. On 46 pairs, changes were 0.73 J/m² off, against 0.84 for predicting none, but changes of substrate alone were no better than predicting none, and Fe, Co and Ni on silica came out about 1 J/m² too low. So the least change is supported only for a change of metal. A single contact angle, fitted to all pairs, does better, at 0.60. Pairs that reacted in the laboratory were left out, though some are allowed here, such as Ti on MgO. The angle was not scored, and the height and the barrier are unchecked. Three pairs that were found later, on Y₂O₃ and BaTiO₃, were missed by 0.4 to 0.6 J/m², and leave those figures nearly as they are. Only 16 of the listed crystals were compared, so the rest are unchecked, as are films of Sb, Bi and compounds.", "properties": {"work of adhesion": {"bar": "missed, with an error in a change of 0.73 J/m² where at most 0.45 was allowed, and 73% of signs right where 80% were needed", "least_change_taken_as_resolved": "0.8 J/m²"}}, "failed": {"a work of adhesion's change between two substrates": "an error in a change of 0.68 J/m², against a bar of 0.45 and 0.60 for predicting no change"}}, "work_of_adhesion_J_per_m2": 0.82, "work_to_part_J_per_m2": 0.82, "work_to_part_before_sides_relax_J_per_m2": 1.22, "work_to_part_by_PET_MAD_J_per_m2": 0.45, "given_back_as_sides_relax_J_per_m2": {"film": 0.1, "ceramic": 0.29}, "contact_angle_degrees": 135, "metal_surface_energy_J_per_m2": 2.86, "ceramic_surface_energy_mean_of_both_faces_J_per_m2": 0.91, "first_layer_above_highest_ceramic_atom_angstrom": 2.19, "first_layer_to_nearest_ceramic_atom": {"Ta–F": {"least_angstrom": 2.23, "mean_angstrom": 2.99, "film_atoms": 8, "film_atoms_near_the_least": 3, "near_means_within_angstrom": 0.35}, "Ta–Mg": {"least_angstrom": 3.57, "mean_angstrom": 3.68, "film_atoms": 8, "film_atoms_near_the_least": 8, "near_means_within_angstrom": 0.35}}, "in_the_top_angstrom_of_a_cell_of_the_bare_face": "1 F", "area_angstrom2": 59.3, "film_principal_strains": [-0.012, -0.0221], "angle_as_laid_between_film_shortest_in_plane_bond_and_face_shortest_repeat_degrees": 35.5, "k_mesh": [4, 3, 1], "electron_barrier_with_HSE06_edges_eV": 2.66, "ceramic_HSE06_gap_on_its_mesh_eV": 9.54, "barrier_range_over_the_middle_atoms_eV": 1.15, "barrier_definition": "The bulk's HSE06 conduction edge, lined up on the electrostatic potential at the slab's middle atoms, less the slab's r²SCAN+rVV10 Fermi level. The range is the span of those atoms' line-ups. That span is between single sites of a thin, relaxed slab, and isn't the mean's error. In 173 test designs the innermost atoms alone moved the mean by at most about 0.25 eV.", "bulk_HSE06_and_r2SCAN_edges_seconds_on_16_CPUs": 7, "structure_relaxed_by_PET_MAD": {"cell_angstrom": [[-6.511, 0.0, 0.0], [0.0, -9.115, 0.0], [0.0, 0.0, 29.31]], "elements": ["F", "F", "F", "Mg", "Mg", "Mg", "Mg", "Mg", "Mg", "F", "F", "F", "F", "F", "F", "F", "F", "F", "F", "F", "F", "Mg", "Mg", "Mg", "Mg", "Mg", "Mg", "F", "F", "F", "F", "F", "F", "F", "F", "F", "F", "F", "F", "Mg", "Mg", "Mg", "Mg", "Mg", "Mg", "F", "F", "F", "F", "F", "F", "F", "F", "F", "Ta", "Ta", "Ta", "Ta", "Ta", "Ta", "Ta", "Ta", "Ta", "Ta", "Ta", "Ta", "Ta", "Ta", "Ta", "Ta", "Ta", "Ta", "Ta", "Ta", "Ta", "Ta", "Ta", "Ta", "Ta", "Ta", "Ta", "Ta", "Ta", "Ta", "Ta", "Ta"], "positions_angstrom": [[-3.255, -6.081, 5.5], [-3.255, -3.042, 5.5], [-3.255, -0.004, 5.5], [-3.253, -4.561, 6.635], [-3.253, -1.523, 6.635], [-3.253, -7.6, 6.635], [-6.509, -6.079, 6.85], [-6.509, -3.041, 6.85], [-6.509, -0.003, 6.85], [-5.281, -4.56, 6.673], [-5.281, -1.522, 6.673], [-5.281, -7.598, 6.673], [-1.224, -4.56, 6.669], [-1.224, -1.522, 6.669], [-1.224, -7.598, 6.669], [-3.253, -6.079, 8.052], [-3.253, -3.04, 8.052], [-3.253, -0.002, 8.052], [-6.511, -6.077, 8.766], [-6.511, -3.039, 8.766], [-6.511, -0.0, 8.766], [0.0, -4.557, 10.04], [0.0, -1.519, 10.04], [0.0, -7.596, 10.04], [-3.256, -6.076, 10.04], [-3.256, -3.038, 10.04], [-3.256, 0.0, 10.04], [-1.971, -4.557, 10.04], [-1.971, -1.519, 10.04], [-1.971, -7.596, 10.04], [-4.54, -4.557, 10.04], [-4.54, -1.519, 10.04], [-4.54, -7.596, 10.04], [-6.506, -6.088, 11.379], [-6.535, -3.034, 11.363], [-6.505, 0.009, 11.375], [-3.252, -6.099, 12.03], [-3.241, -3.031, 11.994], [-3.252, 0.033, 12.031], [-3.243, -4.54, 13.208], [-3.243, -1.522, 13.212], [-3.271, -7.587, 13.321], [-6.487, -6.071, 13.394], [-6.553, -3.034, 13.374], [-6.484, 0.005, 13.377], [-5.221, -4.505, 13.299], [-5.221, -1.562, 13.31], [-5.23, -7.591, 13.359], [-1.271, -4.596, 13.304], [-1.269, -1.469, 13.311], [-1.304, -7.592, 13.414], [-3.419, -5.947, 14.562], [-2.958, -3.028, 14.507], [-3.422, -0.11, 14.558], [-8.672, -7.549, 16.88], [-7.109, -5.229, 16.829], [-8.809, -12.112, 16.594], [-7.108, -9.873, 16.83], [-5.618, -7.553, 16.834], [-10.444, -5.356, 16.618], [-5.543, -12.106, 16.834], [-10.442, -9.746, 16.618], [-10.401, -7.549, 19.053], [-8.798, -5.269, 19.036], [-10.399, -12.105, 19.027], [-8.798, -9.827, 19.037], [-7.154, -7.548, 19.096], [-5.513, -5.259, 19.058], [-7.165, -12.106, 19.051], [-5.514, -9.837, 19.059], [-8.785, -7.542, 21.479], [-7.157, -5.263, 21.479], [-8.785, -12.099, 21.479], [-7.157, -9.82, 21.479], [-5.529, -7.542, 21.479], [-10.413, -5.263, 21.479], [-5.529, -12.099, 21.479], [-10.413, -9.82, 21.479], [-10.413, -7.542, 23.81], [-8.785, -5.263, 23.81], [-10.413, -12.099, 23.81], [-8.785, -9.82, 23.81], [-7.157, -7.542, 23.81], [-5.529, -5.263, 23.81], [-7.157, -12.099, 23.81], [-5.529, -9.82, 23.81]]}, "structure_relaxed_by_DFT": {"cell_angstrom": [[-6.511, 0.0, 0.0], [0.0, -9.115, 0.0], [0.0, 0.0, 29.31]], "elements": ["F", "F", "F", "Mg", "Mg", "Mg", "Mg", "Mg", "Mg", "F", "F", "F", "F", "F", "F", "F", "F", "F", "F", "F", "F", "Mg", "Mg", "Mg", "Mg", "Mg", "Mg", "F", "F", "F", "F", "F", "F", "F", "F", "F", "F", "F", "F", "Mg", "Mg", "Mg", "Mg", "Mg", "Mg", "F", "F", "F", "F", "F", "F", "F", "F", "F", "Ta", "Ta", "Ta", "Ta", "Ta", "Ta", "Ta", "Ta", "Ta", "Ta", "Ta", "Ta", "Ta", "Ta", "Ta", "Ta", "Ta", "Ta", "Ta", "Ta", "Ta", "Ta", "Ta", "Ta", "Ta", "Ta", "Ta", "Ta", "Ta", "Ta", "Ta", "Ta"], "positions_angstrom": [[-3.255, -6.081, 5.5], [-3.255, -3.042, 5.5], [-3.255, -0.004, 5.5], [-3.253, -4.561, 6.635], [-3.253, -1.523, 6.635], [-3.253, -7.6, 6.635], [-6.509, -6.079, 6.85], [-6.509, -3.041, 6.85], [-6.509, -0.003, 6.85], [-5.281, -4.56, 6.673], [-5.281, -1.522, 6.673], [-5.281, -7.598, 6.673], [-1.224, -4.56, 6.669], [-1.224, -1.522, 6.669], [-1.224, -7.598, 6.669], [-3.253, -6.079, 8.052], [-3.253, -3.04, 8.052], [-3.253, -0.002, 8.052], [-6.511, -6.077, 8.766], [-6.511, -3.039, 8.766], [-6.511, -0.0, 8.766], [0.0, -4.557, 10.04], [0.0, -1.519, 10.04], [0.0, -7.596, 10.04], [-3.256, -6.076, 10.04], [-3.256, -3.038, 10.04], [-3.256, 0.0, 10.04], [-1.971, -4.557, 10.04], [-1.971, -1.519, 10.04], [-1.971, -7.596, 10.04], [-4.54, -4.557, 10.04], [-4.54, -1.519, 10.04], [-4.54, -7.596, 10.04], [-6.497, -6.087, 11.344], [-6.528, -3.039, 11.333], [-6.496, 0.011, 11.343], [-3.269, -6.096, 12.01], [-3.244, -3.039, 11.982], [-3.27, 0.023, 12.007], [-3.242, -4.55, 13.227], [-3.245, -1.525, 13.222], [-3.281, -7.593, 13.307], [-6.5, -6.073, 13.353], [-6.541, -3.038, 13.35], [-6.499, -0.004, 13.352], [-5.218, -4.523, 13.259], [-5.22, -1.556, 13.256], [-5.247, -7.595, 13.358], [-1.273, -4.593, 13.249], [-1.275, -1.482, 13.245], [-1.309, -7.596, 13.315], [-3.372, -5.998, 14.565], [-2.999, -3.034, 14.503], [-3.39, -0.073, 14.549], [-8.702, -7.547, 16.832], [-7.118, -5.223, 16.836], [-8.803, -12.11, 16.614], [-7.128, -9.871, 16.834], [-5.61, -7.554, 16.825], [-10.45, -5.324, 16.646], [-5.534, -12.101, 16.834], [-10.437, -9.775, 16.635], [-10.415, -7.55, 19.076], [-8.804, -5.262, 19.064], [-10.398, -12.105, 19.073], [-8.802, -9.836, 19.066], [-7.16, -7.549, 19.118], [-5.52, -5.261, 19.097], [-7.177, -12.106, 19.104], [-5.52, -9.836, 19.095], [-8.791, -7.549, 21.438], [-7.163, -5.27, 21.438], [-8.791, -12.106, 21.438], [-7.163, -9.827, 21.438], [-5.535, -7.549, 21.438], [-10.419, -5.27, 21.438], [-5.535, -12.106, 21.438], [-10.419, -9.827, 21.438], [-10.419, -7.548, 23.769], [-8.791, -5.27, 23.769], [-10.419, -12.106, 23.769], [-8.791, -9.827, 23.769], [-7.163, -7.548, 23.769], [-5.535, -5.27, 23.769], [-7.163, -12.106, 23.769], [-5.535, -9.827, 23.769]]}, "run_times": ["search of a film's placings with PET-MAD (86 atoms): 41 s on 16 vCPUs (AMD EPYC).", "r²SCAN+rVV10 relaxation of a slab, 5 runs (32 to 86 atoms): 27 to 246 s each on 16 vCPUs (AMD EPYC, Intel Xeon).", "r²SCAN+rVV10 levels of a slab (86 atoms): 52 s on 16 vCPUs (AMD EPYC)."]}